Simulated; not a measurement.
{"formula": "Zr2Pd", "space_group": "I4/mmm", "property": "vacancy", "of": {"defect": "Pd vacancy", "charge": 0}, "method": {"name": "r²SCAN supercell, relaxed in a fixed cell", "program": "our DFT code", "known_error": "In 25 pure metals the vacancy's energy was 0.3 eV from the measured one on average and up to 1.1 eV off; no alloy or metallic compound was checked, and of magnetic compounds only two oxides, whose O vacancies were 0.3 and 0.9 eV too high."}, "notes": ["It is in a supercell of 48 atoms that repeats every 9.4 Å.", "In the compound the chemical potential of Pd is at most its element's, and wherever it is lower, the vacancy costs less by as much."], "caution": "The crystal's structure or ground state is in some doubt; see the notes after the results.", "values": {"formation_energy_with_its_atom_put_in_its_element_eV": 2.21, "the_same_with_no_atom_moved_eV": 2.31, "element_as": "fcc Pd (space group Fm-3m, ferromagnetic in r²SCAN, unlike the real metal; the moments lower that metal by about 10 meV per Pd atom)", "change_of_net_moment_muB": 0.0}, "structure": {"cell": {"a": 3.333, "c": 10.812}, "sites": [["Zr", "4e", 0, 0, 0.3436], ["Pd", "2a", 0, 0, 0]], "relaxed_in": "r²SCAN", "starting_structure": "a measured one from the Crystallography Open Database"}, "ground_state": {"method": "r²SCAN", "program": "our DFT code", "energy_above_hull_meV_per_atom": 0, "magnetic_order": "none"}, "notes_on_the_results": {"notes": ["Relaxing moves the nearest atoms: 8 Zr by 0.05 Å inwards; 4 Pd by 0.03 Å outwards.", "A learned potential (PET-OMat) gave DFT its first guess, and found no other low minimum by pushing the atoms around this vacancy.", "The remaining notes are on the crystal's structure and ground state.", "Only estimates put some other structures of this formula higher, so one may still be lower. They rest partly on a stored DFT result in VASP's r²SCAN, shifted by a fit to the scale of our DFT code's r²SCAN, and partly on a structure that a learned potential relaxed, and DFT didn't."]}, "run_times": {"this_property": ["The learned potential PET-OMat, relaxations of a supercell with a vacancy (47 atoms, 1 defect position): 18 s on 16 vCPUs (AMD EPYC).", "Our DFT code, r²SCAN relaxation in a fixed cell, 2 runs (3×3×3 k-mesh, 4 steps): 18 s (47 atoms) and 18 s (48 atoms) on 16 vCPUs (AMD EPYC).", "Our DFT code, r²SCAN single point, 5 runs: from 4 s (3 atoms, 432 k-points) to 2.8 min (47 atoms, 3×3×3 k-mesh, spin-polarised) on 4 vCPUs (Intel Xeon), summing to 7.6 min.", "Our DFT code, r²SCAN single point (47 atoms, 150 k-points): 33 s on 16 vCPUs (AMD EPYC).", "Together these used 53 vCPU-minutes.", "Its runs, timed or not, include those on the perfect crystal, but not any shared ones behind its element's energy."]}}